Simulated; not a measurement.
{"formula": "RbGdP4O12", "space_group": "P2_1/c", "property": "electric field gradients and quadrupole couplings", "method": {"name": "r²SCAN", "program": "dft", "known_error": "In our tests on 74 crystals, none a known magnet or with a U, 83 quadrupole couplings lay typically 10% from the measured ones, but small ones can be far off, and in four salts with nearly degenerate d orbitals Fe's Mössbauer splittings were mostly 1.6 to 3 times too large."}, "notes": ["The gradients are for atoms at rest. Vzz is the tensor's principal value of largest size. A coupling is the size of eQVzz/h, for the isotope's tabulated quadrupole moment Q (Stone, IAEA, INDC(NDS)-0833, 2021). A site's number counts its element's sites in the structure's order.", "Spin–orbit coupling is left out, which can move the gradients at and beside Gd. In our tests it moved some heavy elements' by next to nothing, and Bi's in Bi₂Se₃ by over half.", "The gradient at Gd is less sure than the known error says: in our tests on three metals, Gd's was 0.4 to 1.6 times the measured one.", "The gradients are those of the magnetic state, whose order, uneven filling of the orbitals or slight distortion can give a site a gradient or an asymmetry that the structure's symmetry forbids. Where it makes a site's atoms differ, the largest is given. An NQR line leaves out the hyperfine field of that order, which would split it.", "The remaining notes are on the crystal's structure and ground state.", "The gap in r²SCAN is typically 20 to 30% too narrow, by our tests.", "r²SCAN can choose the wrong magnetic order, or give one to a crystal that really has none."], "caution": "Some of these results are doubtful; see the notes after them.", "structure": {"cell": {"a": 10.383, "b": 8.962, "c": 12.834, "beta": 124.71}, "sites": [["Rb", "4e", 0.2387, 0.0664, 0.0434], ["Gd", "4e", 0.3159, 0.7273, 0.8167], ["P", "4e", 0.0246, 0.0253, 0.2768], ["P", "4e", 0.1979, 0.6068, 0.0225], ["P", "4e", 0.3228, 0.172, 0.363], ["P", "4e", 0.3864, 0.0941, 0.7408], ["O", "4e", 0.0382, 0.5462, 0.8979], ["O", "4e", 0.0694, 0.5853, 0.7156], ["O", "4e", 0.1334, 0.5937, 0.3043], ["O", "4e", 0.154, 0.1558, 0.3401], ["O", "4e", 0.1614, 0.7092, 0.0938], ["O", "4e", 0.2647, 0.0496, 0.5958], ["O", "4e", 0.2761, 0.208, 0.7534], ["O", "4e", 0.2997, 0.6618, 0.9838], ["O", "4e", 0.3675, 0.0317, 0.3293], ["O", "4e", 0.4244, 0.5378, 0.3241], ["O", "4e", 0.4267, 0.2422, 0.4897], ["O", "4e", 0.482, 0.6798, 0.745]], "relaxed_in": "r²SCAN", "starting_structure": "a measured one from the Crystallography Open Database"}, "values": {"sites": {"Rb": {"Vzz_1e21_V_per_m2": -3.44, "asymmetry": 0.5, "Vzz_axis": "towards a neighbouring O", "isotope": "87Rb", "quadrupole_coupling_size_MHz": 11.1, "highest_NQR_line_MHz": 5.77}, "Gd": {"Vzz_1e21_V_per_m2": 10.4, "asymmetry": 0.89, "isotope": "155Gd", "quadrupole_coupling_size_MHz": 320, "highest_NQR_line_MHz": 180}, "P1": {"Vzz_1e21_V_per_m2": -7.36, "asymmetry": 0.54}, "P2": {"Vzz_1e21_V_per_m2": -7.47, "asymmetry": 0.56}, "P3": {"Vzz_1e21_V_per_m2": -7.86, "asymmetry": 0.4}, "P4": {"Vzz_1e21_V_per_m2": -7.49, "asymmetry": 0.38}, "O1": {"Vzz_1e21_V_per_m2": 13.1, "asymmetry": 0.5, "isotope": "17O", "quadrupole_coupling_size_MHz": 8.09, "highest_NQR_line_MHz": 2.32}, "O2": {"Vzz_1e21_V_per_m2": 8.16, "asymmetry": 0.21, "isotope": "17O", "quadrupole_coupling_size_MHz": 5.05, "highest_NQR_line_MHz": 1.5}, "O3": {"Vzz_1e21_V_per_m2": 8.68, "asymmetry": 0.06, "isotope": "17O", "quadrupole_coupling_size_MHz": 5.37, "highest_NQR_line_MHz": 1.61}, "O4": {"Vzz_1e21_V_per_m2": 13.4, "asymmetry": 0.33, "isotope": "17O", "quadrupole_coupling_size_MHz": 8.31, "highest_NQR_line_MHz": 2.44}, "O5": {"Vzz_1e21_V_per_m2": 8.39, "asymmetry": 0.34, "isotope": "17O", "quadrupole_coupling_size_MHz": 5.19, "highest_NQR_line_MHz": 1.52}, "O6": {"Vzz_1e21_V_per_m2": 13.7, "asymmetry": 0.43, "isotope": "17O", "quadrupole_coupling_size_MHz": 8.48, "highest_NQR_line_MHz": 2.46}, "O7": {"Vzz_1e21_V_per_m2": 13.2, "asymmetry": 0.51, "isotope": "17O", "quadrupole_coupling_size_MHz": 8.17, "highest_NQR_line_MHz": 2.34}, "O8": {"Vzz_1e21_V_per_m2": 8.55, "asymmetry": 0.02, "isotope": "17O", "quadrupole_coupling_size_MHz": 5.29, "highest_NQR_line_MHz": 1.59}, "O9": {"Vzz_1e21_V_per_m2": 8.49, "asymmetry": 0.14, "isotope": "17O", "quadrupole_coupling_size_MHz": 5.26, "highest_NQR_line_MHz": 1.57}, "O10": {"Vzz_1e21_V_per_m2": 8.27, "asymmetry": 0.16, "isotope": "17O", "quadrupole_coupling_size_MHz": 5.12, "highest_NQR_line_MHz": 1.53}, "O11": {"Vzz_1e21_V_per_m2": 8.63, "asymmetry": 0.04, "isotope": "17O", "quadrupole_coupling_size_MHz": 5.34, "highest_NQR_line_MHz": 1.6}, "O12": {"Vzz_1e21_V_per_m2": 8.67, "asymmetry": 0.1, "isotope": "17O", "quadrupole_coupling_size_MHz": 5.37, "highest_NQR_line_MHz": 1.61}}}, "ground_state": {"method": "r²SCAN", "program": "dft", "energy_above_hull_meV_per_atom": 0, "magnetic_order": "ferromagnetic", "kind_of_order_is_decided_in_this_method": false}, "notes_on_the_results": {"notes": ["Where the asymmetry is near 1, Vzz's sign and axis say little.", "The remaining notes are on the crystal's structure and ground state.", "The magnetic order is undecided, since the lowest states are too close to rank with confidence."]}, "run_times": {"this_property": ["r²SCAN single point with electric field gradients (72 atoms, 48 k-points, spin-polarised): 3.6 min on 16 vCPUs (AMD EPYC)."]}}